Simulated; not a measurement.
{"formula": "Gd2W3O12", "space_group": "C2/c", "property": "Bader charges", "method": {"name": "r²SCAN, with Bader's analysis of the density", "program": "our DFT code", "known_error": "In our tests on over 100 crystals, our DFT code's and VASP's mean charges of an element differed by 0.01 e in the median, and by about 0.3 e at most, in perchlorates, where our DFT code's match a calculation with all the electrons."}, "notes": ["Sites are numbered by element in the order of the structure's list, and are given only where an element's atoms differ by 0.05 e or more.", "A Bader charge is not an oxidation state: in a salt it's usually smaller, and in an alloy it also counts how the atoms share the space.", "Our own script averages the atoms' charges, and gives any maximum of the density on a bond between two like atoms of a non-metal or metalloid to those atoms.", "The values leave out spin–orbit coupling.", "The remaining notes are on the crystal's structure and ground state.", "In a wide-gap oxide of Ti, V, Nb, Ta, Mo or W, the gap in r²SCAN is typically 0 to 15% below the measured edge of absorption, by our tests.", "r²SCAN can choose the wrong magnetic order, or give one to a crystal that really has none."], "caution": "The crystal's structure or ground state is in some doubt; see the notes after the results.", "structure": {"cell": {"a": 7.67, "b": 11.437, "c": 11.44, "beta": 109.84}, "sites": [["Gd", "8f", 0.1779, 0.1267, 0.0933], ["W", "4e", 0, 0.8816, 0.25], ["W", "8f", 0.1564, 0.3574, 0.5516], ["O", "8f", 0.0132, 0.041, 0.891], ["O", "8f", 0.0722, 0.2986, 0.9587], ["O", "8f", 0.1125, 0.2128, 0.4228], ["O", "8f", 0.1382, 0.4665, 0.4412], ["O", "8f", 0.1967, 0.2081, 0.7798], ["O", "8f", 0.2253, 0.4301, 0.6985]], "relaxed_in": "r²SCAN", "starting_structure": "a calculated one from the Materials Project"}, "values": {"mean_charges_e": {"Gd": 2.29, "W": 3.03, "O": -1.14}, "charges_of_unlike_sites_e": {"W1": 2.99, "W2": 3.05, "O1": -1.19, "O2": -1.21, "O3": -1.2, "O4": -1.04, "O5": -1.08, "O6": -1.11}, "mean_basin_volumes_Å3": {"Gd": 14.2, "W": 10.0, "O": 14.6}}, "ground_state": {"method": "r²SCAN", "program": "our DFT code", "energy_above_hull_meV_per_atom": 0, "magnetic_order": "ferromagnetic", "kind_of_order_is_decided_in_this_method": false}, "notes_on_the_results": {"notes": ["The remaining notes are on the crystal's structure and ground state.", "Learned potentials relaxed some other structures of this formula and put them higher, and DFT didn't calculate them, so one may still be lower.", "The magnetic order is undecided, since the lowest states are too close to rank with confidence.", "The gap depends on the order: in r²SCAN and on the same k-points, another state, with opposed spins and no net moment, has a gap that is 0.05 eV wider."]}, "run_times": {"this_property": ["Our DFT code, r²SCAN single point with Bader charges (34 atoms, 96 k-points, spin-polarised): 1.9 min on 16 vCPUs (AMD EPYC)."]}}